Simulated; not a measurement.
{"formula": "NaOH", "space_group": "P2_1/m", "property": "refractive index and optical absorption", "method": {"name": "r²SCAN+rVV10 by independent particles, moved to HSE06's gap, without excitons, local fields, phonons or spin–orbit coupling", "program": "dft", "known_error": "In our tests on 54 crystals with direct gaps over 1.2 eV, it missed the refractive index measured below the gap by 3% on average, while Abbe numbers were about a quarter too high, and absorption near the edge was often only half the measured."}, "notes": ["The remaining notes are on the crystal's structure and ground state.", "The gap in r²SCAN+rVV10 is typically 20 to 30% too narrow, by our tests."], "structure": {"cell": {"a": 3.328, "b": 3.47, "c": 5.14, "beta": 101.31}, "sites": [["Na", "2e", 0.1919, 0.25, 0.301], ["O", "2e", 0.2914, 0.25, 0.758], ["H", "2e", 0.5072, 0.25, 0.9131]], "relaxed_in": "r²SCAN+rVV10", "starting_structure": "a calculated one from the Materials Project"}, "values": {"refractive_index_at_long_wavelengths": 1.49, "electronic_permittivity": 2.23, "refractive_index_at_589_nm": 1.51, "refractive_index_at_589_nm_by_polarisation": {"along a": 1.49, "along b": 1.51, "perpendicular to the ab plane": 1.53}, "birefringence_at_long_wavelengths": 0.033, "birefringence_at_589_nm": 0.033, "abbe_number": 50, "onset_of_direct_absorption_at_1_per_μm_eV": 5.4, "onset_above_band_gap_eV": 0.03, "onset_of_direct_absorption_at_10_per_μm_eV": 6.17, "direct_absorption_at_589_nm_per_μm": 0, "efficiency_of_an_ideal_solar_cell_0.5_μm_thick_by_direct_absorption_percent": 0.0}, "measured": ["Measured on NaOH (orthorhombic, Cmcm): refractive index 1.47 (at 589 nm, middle principal value).", "Measured on NaOH (orthorhombic, Cmcm): refractive index 1.472 (at 589 nm, greatest principal value).", "Measured on NaOH (orthorhombic, Cmcm): refractive index 1.457 (at 589 nm, least principal value)."], "ground_state": {"method": "r²SCAN+rVV10", "program": "dft", "energy_above_hull_meV_per_atom": 10, "magnetic_order": "none"}, "notes_on_the_results": {"notes": ["Every transition is moved up by 1.14 eV, which makes the least direct gap 5.37 eV, as in HSE06. That is also its band gap.", "The transition across r²SCAN+rVV10's least direct gap, at Γ, is allowed: its Kane energy 2|p|²/m is 2.13 eV, as a mean over polarisations.", "Some polarisation reaches 1 per μm at 5.37 eV, and at 6.72 eV all of them do, a spread of 1.35 eV. The first polarisation lies along b and the last at 50° from c, 90° apart.", "Up to 12 eV, the mean ε₂, smoothed, has a peak of 1.8 at 11.2 eV.", "The onsets share the error of HSE06's gap. In our tests on crystals other than halides to which it gave 4 to 6 eV, HSE06 missed 14 measured band gaps by 0.4 eV on average, nearly always too narrow, and 28 edges of absorption by as much, either way.", "The remaining notes are on the crystal's structure and ground state.", "The crystal lies 10 meV per atom above another structure of this formula, one from the Materials Project in space group Pbcm."]}, "run_times": {"this_property": ["HSE06 single point with band energies (6 atoms, 90 k-points, bands at 5 k-points): 9 s on 16 vCPUs (AMD EPYC).", "r²SCAN+rVV10 single point with independent-particle optics, 2 runs (6 atoms, 280 k-points): 9 s (1 k-point for the optics, 10 empty bands) and 1.8 min (16 empty bands) on 4 vCPUs (AMD EPYC).", "Together these used 10 vCPU-minutes."]}}